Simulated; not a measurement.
{"property": "core-level binding energies and their shifts (XPS)", "surface": "amorphous SiO₂ with 4.1 OH per nm²", "species": "What this step leaves on the surface.", "step": "Later ligand exchange, on amorphous SiO₂ with 4.1 OH per nm²: first SiI₄ binds at O–H and loses I as HI; and in this step the grafted group loses I as HI to another O–H", "equation": "O–H* + O–SiI₃* → (O)₂SiI₂* + HI", "notation": "A star marks what is bound to the surface. The atoms before a grafted atom count the surface's hydrogens that its ligands have taken, and it may be bonded to more.", "molecules": ["SiI₄, silicon tetraiodide", "HI, hydrogen iodide"], "structure_from": "r²SCAN+rVV10 in our DFT code relaxed it, after a search with a learned potential. In that functional the step's energy is +0.39 eV, where a negative one is downhill. That doesn't show that the step occurs, and the product may have lower forms.", "series": ["Core levels after a step on amorphous SiO₂ with 4.1 OH per nm²: first MI₄ binds at O–H and loses I as HI; and in this step the grafted group loses I as HI to another O–H, changing the central atom M", "Core levels after a step on amorphous SiO₂ with 4.1 OH per nm²: first SiL₄ binds at O–H and loses L as HL; and in this step the grafted group loses L as HL to another O–H, changing the ligand L", "Core levels after a step on amorphous SiO₂ with 4.1 OH per nm²: first a precursor of Si binds at O–H and loses I as HI; and in this step the grafted group loses I as HI to another O–H, changing the rest of the precursor", "Core levels after a step on amorphous SiO₂ with 4.1 OH per nm²: SiI₄ loses one I after another, the first as it arrives from the gas, changing the number of ligands already lost"], "slab": "The slab was cut from a glass that the learned potential PET-MAD-S 1.6 quenched from the melt, and that r²SCAN+rVV10 relaxed to zero stress. Its lower part is held, and the cut bonds there are capped with H or OH. That potential chose which silanols to condense, and annealed the top, and r²SCAN+rVV10 then chose among several forms. Here its cell has 60 O, 30 Si, 10 H and 2 I in all, on 1.45 nm², which makes 0.69 of the added species per nm². This is one patch of 1.5 nm² of one glass, whose sites differ from each other and from other patches'. It has strained small rings, and hollows about 5 Å deep. The clean face is metastable, as a rearranged form of a slab of 101 atoms lies about 1.6 eV lower in r²SCAN+rVV10.", "definition": "A binding energy is the energy that takes one electron out of that atom's core shell, with the other electrons relaxed and the nuclei held, as in the main line of an X-ray photoelectron spectrum (XPS). It counts from the clean face's vacuum level, with the substrate's own lines held where they are on the clean face, as spectra are aligned in practice. A measured spectrum counts from the sample's Fermi level, and so lies several eV lower, so it's the distances between the lines here, the substrate's included, that compare with one. A shift is this line less the other, so that a positive one is a higher binding energy. Its initial-state part is the change in the depth of the shell's Kohn–Sham level without a hole, and its final-state part is the rest, which is negative where the hole is better screened. Satellites, multiplets and vibrations are left out.", "method": "Plane-wave PAW DFT in VASP 6.6.1, in r²SCAN, HSE06 and PBEsol, all on that one structure, with a cutoff of 450 eV, real-space projectors, Gaussian smearing of 0.05 eV, the Γ point, and the Coulomb kernel cut off across the vacuum. The PAW files are O, Si_GW, H and I. Each energy is the difference of two self-consistent total energies, with and without the hole (ΔSCF). The hole is spherical and has no spin, and the rest of the core is frozen. The runs have no spin. The electron leaves the slab. Our own classical correction turns the thin slab, with a hole in every cell, into a thick solid with one hole. It treats the hole as a charge in a layered dielectric (after Komsa and Pasquarello, Phys. Rev. Lett. 110, 095505, 2013), whose permittivity is the slab's own answer to a field in r²SCAN. With a hole the bands' fillings are held, with few or no empty bands, so VASP's warnings of too few bands and of their order are expected. The energy is minimised until a step gains under 3 meV, or for at most 16 steps (twice, if those still gain over 30), in PBEsol from the ground state's orbitals, and then in each other functional from the last one's. That aims at the state which grows out of the ground state, though where the hole pulls an empty level down, electrons can drift into it. Charges are Bader's, from critic2, and count the hole's own. They're only a rough guide to a shift, since a hole makes its atom's basin swell, and the border between two atoms of one element moves easily. So a species' gain of Bader electrons overstates what the hole draws from the slab, most of all where its atom is bonded to the surface. A bond here is a distance within about 0.4 Å of the sum of two covalent radii. For H that is 0.3 Å, so a line's fragment may be named without an H that bridges to the surface.", "scale": "The calculation gives only differences, so each functional is made to match one measured line of each element, which no shift depends on: Si 2p3/2 at 107.1 eV in SiH4 gas (our estimate from the 107.3 eV that Ozaki et al., 2016 give for Si 2p, which we take for the doublet's centre); I 3d5/2 at 627.56 eV in HI gas (as given by Beach, 1985); O 1s at 539.9 eV in H2O gas (as given by Ozaki et al., 2016).", "known_errors": "Our lab check was on OH, water and small molecules on oxides, half of them on TiO₂. r²SCAN missed 14 measured shifts between two lines of one element in one sample by 0.30 eV on average, or 11% of their mean size (HSE06 by 0.31 eV and PBEsol by 0.29 eV), and by 1.1 at most, and had the right sign in 14 of the 14 of 0.2 eV or more. It missed 4 distances between lines of unlike elements by 0.34 eV on average, or 0.16% (HSE06 by 0.26 eV and PBEsol by 0.53 eV), and by 0.5 at most. That met our own marks. It had no case like this one, with such a species on this sort of substrate, so these values' errors may be larger. On the molecules by which we chose the PAW files, r²SCAN's shifts differed on average from those of all-electron PySCF, whose whole core relaxes, by 0.18 eV for Si (7%; 6 molecules; 0.11 eV in the final-state part alone), 0.05 eV for I (1%; 3 molecules; 0.32 eV in the final-state part alone) and 0.03 eV for O (2%; 8 molecules; 0.05 eV in the final-state part alone). In tests on a few insulators and semiconductors, a line moved by 0.03 eV on average and 0.16 at most with the holes twice as far apart, at the same coverage (21 holes, in PBEsol); by 0.03 eV on average and 0.10 at most with a thicker slab (9 holes, in PBEsol); by 0.01 eV on average and 0.08 at most with a finer k-mesh (15 holes, in PBEsol); by 0.03 eV on average and 0.13 at most with a cutoff of 600 eV and exact projectors (9 holes, in r²SCAN). Between our thin slabs of one compound, the distance of the substrate's own lines from each other varies by up to about 0.4 eV (0.7 in SrTiO₃). No shift of a surface species from a free molecule was checked against measurements, and such a one also has the error of the face's vacuum level. The lines are for this coverage, and include the field of the species in the other cells. In three PBEsol tests outside metals, a quarter of the coverage moved a line by 0.14 to 0.37 eV, or 14 to 27% of the species' change to the vacuum level. A line also depends on its structure: bonds 0.02 Å shorter moved one molecule's Hf 4f by 0.22 eV.", "substrate": {"about": "Its own lines are of a hole on one atom near the clean slab's middle, which is only 5 Å under its outermost atoms, moved by their initial-state shifts to the mean of that element's atoms there.", "binding_energy_eV": {"Si 2p3/2": {"r²SCAN": 108.86, "HSE06": 108.91, "PBEsol": 108.59}, "O 1s": {"r²SCAN": 538.2, "HSE06": 538.17, "PBEsol": 538.16}}, "standard_deviation_of_those_atoms'_levels_in_r²SCAN_eV": {"Si": 0.18, "O": 0.16}, "electronic_permittivity_in_the_slab's_middle_in_r²SCAN": 2.3, "change_of_the_vacuum_level_from_the_clean_face's_in_r²SCAN_eV": 0.03}, "lines": [{"line": "Si 2p3/2", "atom": "Si1", "which_is": "Si in I2Si, bonded to 2 I, and to 2 O of the surface", "atoms_like_it_with_itself": 1, "bond_lengths_ang": {"I": [2.42, 2.43], "surface O": [1.63, 1.65]}, "height_over_the_clean_face's_outermost_heavy_atom_ang": 0.6, "binding_energy_eV": {"r²SCAN": 108.86, "HSE06": 108.95, "PBEsol": 108.68}, "shifts": [{"from": "the substrate's own line", "eV": {"r²SCAN": 0.0, "HSE06": 0.04, "PBEsol": 0.09}, "initial-state_part_in_r²SCAN_eV": 0.7, "final-state_part_in_r²SCAN_eV": -0.7}, {"from": "free SiI4's Si bonded to 4 I", "eV": {"r²SCAN": 0.07, "HSE06": 0.05, "PBEsol": -0.03}, "initial-state_part_in_r²SCAN_eV": -0.03, "final-state_part_in_r²SCAN_eV": 0.1}], "in_r²SCAN": {"bader_charge_without_and_with_the_hole_e": [2.7, 1.86], "species'_gain_of_bader_electrons_with_the_hole": 0.39, "correction_for_the_hole's_images_already_included_eV": 2.47}}, {"line": "I 3d5/2", "atom": "I2", "which_is": "I in I2Si, bonded to Si", "atoms_like_it_with_itself": 2, "bond_lengths_ang": {"Si": [2.43]}, "height_over_the_clean_face's_outermost_heavy_atom_ang": 2.2, "binding_energy_eV": {"r²SCAN": 626.24, "HSE06": 626.27, "PBEsol": 626.21}, "shifts": [{"from": "free SiI4's I bonded to Si", "eV": {"r²SCAN": -0.28, "HSE06": -0.26, "PBEsol": -0.3}, "initial-state_part_in_r²SCAN_eV": -0.03, "final-state_part_in_r²SCAN_eV": -0.25}], "in_r²SCAN": {"bader_charge_without_and_with_the_hole_e": [-0.52, 0.15], "species'_gain_of_bader_electrons_with_the_hole": 0.15, "range_of_the_like_atoms'_initial-state_shifts_from_this_one_eV": [0.0, 0.34], "correction_for_the_hole's_images_already_included_eV": 2.54}}, {"line": "O 1s", "atom": "O3", "which_is": "surface O bonded to Si, and to Si of the species", "atoms_like_it_with_itself": 2, "bond_lengths_ang": {"Si": [1.63], "species Si": [1.63]}, "height_over_the_clean_face's_outermost_heavy_atom_ang": -0.3, "binding_energy_eV": {"r²SCAN": 538.26, "HSE06": 538.25, "PBEsol": 538.24}, "shifts": [{"from": "the substrate's own line", "eV": {"r²SCAN": 0.05, "HSE06": 0.08, "PBEsol": 0.07}, "initial-state_part_in_r²SCAN_eV": 0.24, "final-state_part_in_r²SCAN_eV": -0.19}], "in_r²SCAN": {"bader_charge_without_and_with_the_hole_e": [-1.61, -0.92], "range_of_the_like_atoms'_initial-state_shifts_from_this_one_eV": [0.0, 0.25], "correction_for_the_hole's_images_already_included_eV": 2.39}}], "agreement_of_the_functionals": {"shifts_whose_sign_they_agree_on": 1, "shifts_whose_sign_they_disagree_on": 0, "other_shifts_within_0.1_eV_of_zero_in_one_or_more": 3, "their_mean_span": "0.06 eV, or 62% of the shifts' mean size"}, "clean_face's_top_atoms'_binding_energies_in_r²SCAN_eV": ["O bonded to H and Si, 0.0 Å deep: 537.80", "O bonded to H and Si, 0.4 Å deep: 538.92", "Si bonded to 4 O, 1.7 Å deep: 108.88", "O bonded to 2 Si, 2.8 Å deep: 538.15"], "structure": {"about": "In Å, with z along the outward normal. The atoms with lines are numbered, and the rest of the species and the slab's nearest atoms follow.", "cell_ang": [[12.048, 0.0, 0.0], [-0.184, 12.041, 0.0], [0.0, 0.0, 23.0]], "atoms": ["Si1 0.00 0.00 0.00", "I2 -0.30 1.79 1.61", "O3 1.34 0.24 -0.89", "I 0.23 -2.09 1.19", "Si 1.45 1.45 -1.98", "O -1.25 0.02 -1.07", "O -0.04 2.07 -2.16", "O 2.46 2.58 -1.39", "O 1.98 0.89 -3.42", "H 1.50 -3.78 -0.47", "Si -1.48 1.31 -2.09", "H -2.34 -1.47 -0.81", "O -2.57 -2.40 -0.70", "O 1.56 -4.53 -1.07"]}, "run_times": ["the ground state of a slab in VASP, in PBEsol and then r²SCAN and then HSE06, with its answer to a field (102 atoms): 736 s on 16 vCPUs (Intel Xeon).", "a core hole of a slab in VASP, in PBEsol and then r²SCAN and then HSE06, 3 runs (102 atoms): 434 to 458 s each on 16 vCPUs (AMD EPYC, Intel Xeon)."]}